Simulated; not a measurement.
{"formula": "NaPt3B", "space_group": "P6/mmm", "property": "plasma frequency and Fermi velocity", "method": {"name": "r²SCAN", "program": "The DFT code and BoltzTraP2 26.3.1", "known_error": "In our tests on 28 metals, its plasma frequencies missed the measured ones by 13% in the median and were mostly too high, most of all in the magnets Fe and FeSn, at 1.7 and 2.6 times the measured."}, "notes": ["BoltzTraP2 interpolated the bands from 133 irreducible k-points. The sums over the Fermi surface are at 300 K, without spin–orbit coupling. The plasma frequency is Drude's, unscreened. All electrons are taken to have one mean free path λ, which isn't calculated. Correlations that make electrons heavier are left out."], "caution": "The crystal's structure or ground state is in some doubt; see the notes after the results.", "structure": {"cell": {"a": 5.56, "c": 5.523}, "sites": [["Na", "1a", 0, 0, 0], ["Na", "1b", 0, 0, 0.5], ["Pt", "6i", 0.5, 0, 0.2577], ["B", "2c", "1/3", "2/3", 0]], "relaxed_in": "r²SCAN", "starting_structure": "a calculated one from the Materials Project"}, "values": {"plasma_frequency_eV": 5.41, "rms_fermi_velocity_1e5_m_per_s": 7.74, "resistivity_times_mean_free_path_1e-16_ohm_m2": 13.5, "lowest_plasma_frequency_eV": 5.18, "highest_plasma_frequency_eV": 5.84, "resistivity_times_mean_free_path_along_best_axis_1e-16_ohm_m2": 12.6, "resistivity_times_mean_free_path_along_worst_axis_1e-16_ohm_m2": 14.0}, "ground_state": {"method": "r²SCAN", "program": "dft", "energy_above_hull_meV_per_atom": 0, "magnetic_order": "none"}, "notes_on_the_results": {"notes": ["The plasma frequency is 5.18 eV in the ab plane and 5.84 along c, with a root mean square of 5.41. On their own k-mesh, these sums have 0.28 states per eV and atom at the Fermi level.", "The resistivity times λ is 14.0 × 10⁻¹⁶ Ω m² in the ab plane and 12.6 along c, with a harmonic mean of 13.5.", "The remaining notes are on the crystal's structure and ground state.", "Learned potentials relaxed some other structures of this formula and put them higher, and DFT didn't calculate them, so one may still be lower."]}, "run_times": {"this_property": ["r²SCAN single point with band energies (10 atoms, 7×7×7 k-mesh, bands at 60 k-points): 12 s on 4 vCPUs (AMD EPYC).", "r²SCAN single point with band energies, 2 runs (10 atoms, 7×7×7 k-mesh): 7 s (bands at 133 k-points) and 12 s (bands at 320 k-points) on 16 vCPUs (AMD EPYC).", "BoltzTraP2, band interpolation and Boltzmann transport, 2 runs (10 atoms, 7 bands): 16 s (60 irreducible k-points) and 16 s (133 irreducible k-points) on 4 vCPUs (AMD EPYC).", "Together these used 8.0 vCPU-minutes."]}}